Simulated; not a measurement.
{"formula": "RbGa3P6O20", "space_group": "C222_1", "property": "Bader charges", "method": {"name": "r²SCAN, with Bader's analysis of the density", "program": "our DFT code", "known_error": "In our tests on over 100 crystals, our DFT code's and VASP's mean charges of an element differed by 0.01 e in the median, and by about 0.3 e at most, in perchlorates, where our DFT code's match a calculation with all the electrons."}, "notes": ["Sites are numbered by element in the order of the structure's list, and are given only where an element's atoms differ by 0.05 e or more.", "A Bader charge is not an oxidation state: in a salt it's usually smaller, and in an alloy it also counts how the atoms share the space.", "Our own script averages the atoms' charges, and gives any maximum of the density on a bond between two like atoms of a non-metal or metalloid to those atoms.", "The remaining notes are on the crystal's structure and ground state.", "The gap in r²SCAN is typically 20 to 30% too narrow, by our tests."], "values": {"mean_charges_e": {"Rb": 0.92, "Ga": 2.15, "P": 3.89, "O": -1.54}, "charges_of_unlike_sites_e": {"Ga1": 2.1, "Ga2": 2.18, "Ga3": 2.16, "O1": -1.53, "O2": -1.52, "O3": -1.52, "O4": -1.52, "O5": -1.54, "O6": -1.52, "O7": -1.52, "O8": -1.6, "O9": -1.6, "O10": -1.5}, "mean_basin_volumes_Å3": {"Rb": 27.7, "Ga": 7.3, "P": 2.8, "O": 16.3}}, "structure": {"cell": {"a": 10.017, "b": 13.104, "c": 12.081}, "sites": [["Rb", "4a", 0.0282, 0, 0], ["Ga", "4a", 0.6363, 0, 0], ["Ga", "4b", 0, 0.2554, 0.25], ["Ga", "4b", 0, 0.7948, 0.25], ["P", "8c", 0.055, 0.2949, 0.512], ["P", "8c", 0.2305, 0.3632, 0.6832], ["P", "8c", 0.2385, 0.4358, 0.2234], ["O", "8c", 0.0152, 0.2085, 0.5882], ["O", "8c", 0.0351, 0.3878, 0.9776], ["O", "8c", 0.0802, 0.2585, 0.3965], ["O", "8c", 0.1215, 0.1451, 0.1993], ["O", "8c", 0.1296, 0.3592, 0.2081], ["O", "8c", 0.1299, 0.0984, 0.7688], ["O", "8c", 0.1417, 0.3066, 0.7604], ["O", "8c", 0.1888, 0.4809, 0.6866], ["O", "8c", 0.1993, 0.3356, 0.5574], ["O", "8c", 0.2427, 0.0054, 0.6137]], "relaxed_in": "r²SCAN", "starting_structure": "a measured one from the Crystallography Open Database"}, "ground_state": {"method": "r²SCAN", "program": "our DFT code", "energy_above_hull_meV_per_atom": 0, "magnetic_order": "none"}, "run_times": {"this_property": ["Our DFT code, r²SCAN single point with Bader charges (60 atoms, 63 k-points): 64 s on 16 vCPUs (AMD EPYC)."]}}